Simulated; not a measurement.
{"formula": "C9H15CoNO7P2", "space_group": "Cc", "property": "magnetic ground state among collinear orders", "method": {"name": "r²SCAN+rVV10", "program": "dft", "known_error": "On insulators without a U in our tests, it told rightly whether a magnet has a net moment or is an antiferromagnet in 124 of 135, missed measured ordered moments by 0.4 μB on average, and gave an order to 9 of 22 that really have none. Its competing phases and elements may have used any of our builds. Put on one zero, their energies agreed within 0.13 meV per atom in nine of ten, but about one magnetic run in fifty ended in another state."}, "notes": ["The moments are spins alone, and a site's is that within a sphere whose radius is about 0.4 of its atom's shortest bond.", "A label such as O6 counts that element's sites, in the structure's order.", "Without a U, the gap in r²SCAN+rVV10 of a compound with moments on an open d shell can be several times too narrow."], "caution": "Some of these results are doubtful; see the notes after them.", "values": {"magnetic_order": "antiferromagnetic", "kind_of_order_is_decided_in_this_method": true, "net_moment_μB_per_formula_unit": 0.0, "site_moments_μB": {"N": [0.04, -0.04], "Co": [2.57, -2.57], "O6": [0.03, -0.03]}, "list_of_orders": [{"order": "spins opposed in all of the Co–Co pairs at 3.71 Å, none at 8.03 Å and half at 11.74 Å", "energy_meV_per_magnetic_atom": -9.4}, {"order": "spins opposed in all of the Co–Co pairs at 3.71 Å, all at 8.03 Å and none at 11.74 Å", "energy_meV_per_magnetic_atom": -9.4}, {"order": "the ground state's order (spins opposed in all of the Co–Co pairs at 3.71 Å, all at 8.03 Å and all at 11.74 Å)", "energy_meV_per_magnetic_atom": -9.4}, {"order": "spins opposed in half of the Co–Co pairs at 3.71 Å, half at 8.03 Å and none at 11.74 Å", "energy_meV_per_magnetic_atom": -4.2}, {"order": "parallel spins", "energy_meV_per_magnetic_atom": 0}]}, "structure": {"cell": {"a": 8.457, "b": 26.072, "c": 6.16, "beta": 113.33}, "sites": [["N", "4a", 0.004, 0.1169, -0.0002], ["H", "4a", 0.0231, 0.2296, 0.7016], ["H", "4a", 0.0563, 0.1538, 0.3329], ["H", "4a", 0.0689, 0.3208, 0.8178], ["H", "4a", 0.0629, 0.4521, 0.2747], ["H", "4a", 0.0661, 0.4441, 0.0253], ["H", "4a", 0.1031, 0.405, 0.7124], ["H", "4a", 0.1336, 0.1358, 0.7836], ["H", "4a", 0.1581, 0.0942, 0.347], ["H", "4a", 0.2469, 0.1539, 0.0842], ["H", "4a", 0.2525, 0.3563, 0.3827], ["H", "4a", 0.2563, 0.0269, 0.6839], ["H", "4a", 0.293, 0.2949, 0.7001], ["H", "4a", 0.3428, 0.204, 0.8211], ["H", "4a", 0.3518, 0.3481, 0.1832], ["H", "4a", 0.475, 0.1451, 0.622], ["Co", "4a", 0.4023, 0.4606, 0.3501], ["C", "4a", 0.0101, 0.2954, 0.9036], ["C", "4a", 0.0386, 0.1154, 0.2539], ["C", "4a", 0.1657, 0.1243, 0.966], ["C", "4a", 0.357, 0.2697, 0.6201], ["C", "4a", 0.3708, 0.3442, 0.3682], ["C", "4a", 0.3827, 0.2183, 0.6852], ["C", "4a", 0.4082, 0.2893, 0.4468], ["C", "4a", 0.4577, 0.1855, 0.5754], ["C", "4a", 0.4856, 0.2561, 0.3402], ["P", "4a", 0.2852, 0.0636, 0.0151], ["P", "4a", 0.3762, 0.4214, 0.8063], ["O", "4a", 0.1378, 0.4436, 0.1951], ["O", "4a", 0.1643, 0.0217, 0.0285], ["O", "4a", 0.2106, 0.387, 0.711], ["O", "4a", 0.3305, 0.0544, 0.7921], ["O", "4a", 0.3488, 0.4699, 0.6553], ["O", "4a", 0.4366, 0.4317, 0.066], ["O", "4a", 0.4521, 0.0686, 0.229]], "relaxed_in": "r²SCAN+rVV10", "starting_structure": "a measured one from the Crystallography Open Database"}, "ground_state": {"method": "r²SCAN+rVV10", "program": "dft", "energy_above_hull_meV_per_atom": 136}, "notes_on_the_results": {"notes": ["By their coarse meshes of k-points, the list's energies can be several meV off.", "Spins are opposed in all of the Co–Co pairs at 3.70 Å. The spins form alternating (001) layers, 2.8 Å apart.", "This is the lowest state found from ten collinear starts. The list's distances and energies, per Co, are from rougher runs with fewer k-points, on the structure relaxed from parallel spins. With the two compared states relaxed and with the full k-points, this state lies 10.3 meV per Co below parallel spins. The list leaves out further states, from −4.2 up."]}}